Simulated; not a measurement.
{"formula": "HgF", "space_group": "I4/mmm", "property": "the cohesive energy, and the share of it that comes from correlation", "method": {"name": "AFQMC on cohesion, starting from the crystal as relaxed in r²SCAN+rVV10", "program": "Our DFT code; VASP 6.6.1", "as_run": ["Our DFT code calculated the energy by auxiliary-field quantum Monte Carlo (AFQMC) for the structure that r²SCAN+rVV10 relaxed, in a supercell of 8 atoms at one k-point, with a basis made from PBEsol's orbitals. VASP carried it to the infinite crystal by the random-phase approximation (RPA) on Hartree–Fock orbitals."], "by_quantity": ["cohesive energy: AFQMC"], "in_general": "Auxiliary-field quantum Monte Carlo (AFQMC), without a constraint, in a supercell of up to 168 electrons, carried to the infinite crystal by Hartree–Fock and the random-phase approximation (RPA). It leaves out vibrations and spin–orbit coupling. Our DFT code does the random walk, with harder atomic datasets than a ground state's, at their own cutoff. VASP gives Hartree–Fock and the RPA. Our own scripts choose the supercells, extrapolate in the basis and the k-mesh, and add the parts.", "caveats": ["The error is judged from tests against measurements, the walk's noise and the supercell's shape."]}, "notes": ["Our DFT code calculated the energy by auxiliary-field quantum Monte Carlo (AFQMC) for the structure that r²SCAN+rVV10 relaxed, in a supercell of 8 atoms at one k-point, with a basis made from PBEsol's orbitals. VASP carried it to the infinite crystal by the random-phase approximation (RPA) on Hartree–Fock orbitals.", "The error is judged from tests against measurements, the walk's noise and the supercell's shape. Much of it cancels between two forms of one formula, whose corrections have differed by about 0.02 eV per atom in our runs. The walk had 247 orbitals, and was carried to a complete basis by walking with more for each electron in a cell of 4 atoms. The last part of that way is by a rule that we fitted on smaller crystals and free atoms. It adds 0.73 eV per atom to the crystal's energy, which the free atoms' calculated part largely cancels."], "caution": "Some of these results are doubtful; see the notes after them.", "structure": {"cell": {"a": 3.592, "c": 11.017}, "sites": [["Hg", "4e", 0, 0, 0.1148], ["F", "4e", 0, 0, 0.3105]], "relaxed_in": "r²SCAN+rVV10", "starting_structure": "a measured one from the Crystallography Open Database"}, "values": {"cohesive_energy_by_AFQMC_in_eV_per_atom": 2.0, "correction_by_AFQMC_to_the_cohesive_energy_in_eV_per_atom": -0.19, "share_of_the_cohesive_energy_that_comes_from_correlation_in_%": 54}, "notes_on_the_results": {"notes": ["Cohesive energy by AFQMC: 2.00 ± 0.14 eV per atom, from free atoms that are calculated in the same way, without zero-point motion.", "r²SCAN+rVV10 itself gives 2.19 eV per atom, so the correction by AFQMC is −0.19 ± 0.14.", "That correction is under twice its error, so it doesn't quite settle whether the two methods disagree.", "On the same structure, Hartree–Fock gives 0.92 eV per atom, and with the RPA's correlation on its orbitals it gives 1.71. The walk adds 0.29 to that, since the RPA overstates the free atoms' correlation more than the crystal's. So correlation gives 54 ± 3% of the cohesive energy."], "on_the_method": {"uncertainty_of_the_calculation": {"cohesive energy": "0.14 eV per atom"}}}, "run_times": {"this_calculation": ["Our DFT code, PBEsol ground state (4 atoms, 48 k-points): 1 s on 4 vCPUs (AMD EPYC).", "Our DFT code, free-projection AFQMC energy with its PBEsol orbitals, 2 runs (1 k-point): 5.4 min (4 atoms, 38 correlated electrons, 228 orbitals, statistical error of 1.7 meV per atom) and 16 min (8 atoms, 76 correlated electrons, 247 orbitals, statistical error of 1.5 meV per atom) on 32 vCPUs.", "Our DFT code, free-projection AFQMC energy with its PBEsol orbitals (4 atoms, 1 k-point, 38 correlated electrons, 124 orbitals, statistical error of 1.7 meV per atom): 3.0 min on 16 vCPUs (Intel Xeon)."]}}